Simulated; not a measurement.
{"fragment": "Al(CH3)3F", "formula": "AlC3H9F", "face": "IrAl(110)", "about": "Part of a network of reactions for the thermal atomic layer deposition of IrAl on itself. The slab was cut from the crystal at rev-vdW-DF2's lattice (a = 3.006 Å), and is 6.5 Å thick, with its lowest 50% of atoms held and Al and Ir outermost. In rev-vdW-DF2 it had the lowest surface energy, by only 1 to 3%, of 8 endings of 5 low-index faces that aren't polar, each in its smallest cell, at chemical potentials midway between those of the film's equilibria with its two neighbouring solids. In rev-vdW-DF2's tests of this slab with Cl, CO and an adatom, a finer k-mesh than the energies' moved an energy of adsorption by up to 0.04 eV (2.2%), a wider cell (where the site was the same) by 0.02 eV (1.0%), and more held layers by 0.08 eV (4.1%), where the percentages are of those energies' mean size.", "method": "Plane-wave PAW DFT. rev-vdW-DF2 made the structures and vibrations, from starts that learned potentials proposed, and r²SCAN+rVV10, optB88-vdW and RPBE are single points on those structures. optB88-vdW is close kin to rev-vdW-DF2, so their agreement shows little, and RPBE has no dispersion, so it binds large fragments too weakly. A star marks what is adsorbed. Each fragment is alone in its cell on a clean face, where a film that grows is crowded and rough. Energies are electronic, with no zero-point energy unless they say so. The slab is Al32Ir32, with its lowest 32 atoms held, in a cell of 1.02 nm² by 25 Å, with a dipole correction. Its k-mesh is 2×2 shifted for structures and 3×3 for energies, which are extrapolated from a Gaussian smearing of 0.2 eV. Each energy had a search for lower electronic states. rev-vdW-DF2's also tested for a magnet, and the other methods have spin only where it found one. Free molecules and solids were relaxed in rev-vdW-DF2 too, in cells and meshes of their own, and each method has one cutoff for them and the slab. Atoms count as bonded within 1.22 times the sum of their covalent radii plus 0.1 Å, and hollows of different stacking aren't told apart. Wavenumbers are with the slab held still, so by the reduced mass the stretch of a bond to one of its atoms is too low, by up to about half where that atom is much the lighter.", "search": "The learned potential PET-MAD relaxed 112 starts, which were made by docking it at random sites. It then tried 96 changes to the lowest. Another learned potential relaxed 144 more starts. DFT relaxed 3 of the proposed structures.", "known_errors": ["Against 9 binding energies of H, O and small molecules on Ru, Rh and Ir, derived from measurements, the mean absolute error was 0.33 eV (29% of the mean size) in rev-vdW-DF2, 0.49 (43%) in r²SCAN+rVV10, 0.33 (29%) in optB88-vdW and 0.29 (25%) in RPBE. In rev-vdW-DF2, all of them were too strong. RPBE's error is mostly that of NH₃ and two alkanes, which it binds too weakly or not at all. In rev-vdW-DF2, 7 differences between them of over 0.2 eV (0.61 on average) were 25% off, and 100% had the right sign. So rev-vdW-DF2 missed our pass mark (0.2 eV and 25%, with differences under 50% off and 85% right in sign). Trends between faces are barely tested. No measured case had a halogen, a precursor or a large ligand, or was on Mo or a compound.", "In all 26 whole reactions that were checked against tabulated enthalpies (of metal halides, carbonyls and RuO₄), all four methods put the way from the gaseous precursor to the film too far uphill, by a mean 1.6 to 1.9 eV a molecule (47% to 57% of the mean size). Their spread doesn't show this error, and how it's shared among the steps is unknown.", "A random 75 early fragments were searched again, about three times as hard and from another seed. In rev-vdW-DF2 that found a state over 0.1 eV lower (3% of a mean formation energy) in 6 of them, by at most 0.8 eV. The larger ones among them had had about 50 to 65 starts on PET-MAD, where later ones have 112."], "first_starts_that_became_something_else_on_PET-MAD": {"Al(CH3)2F* + CH3*": 50, "Al(CH3)3* + F*": 2, "Al(CH3)F* + 2 CH3*": 1, "Al(CH3)2* + CH3* + F*": 1}, "formation_energy_eV": {"reaction": "Al(solid) + 3 CH4(g) + HF(g) → Al(CH3)3F* + 2 H2(g)", "rev-vdW-DF2": -1.22, "r²SCAN+rVV10": -1.53, "optB88-vdW": -1.37, "RPBE": 0.42, "range": "1.95 eV, 172% of their mean size (0.31 eV without RPBE)", "signs": "differ, but only by RPBE's"}, "in_rev-vdW-DF2": {"bonded": "Al to 2 Al and 2 Ir; C to 1 Ir (×2); F to 1 Al", "bonds_to_the_slab_Å": {"Al1–Ir(s)": [2.56, 2.57], "Al1–Al(s)": [2.79, 3.03], "C2–Ir(s)": [2.23], "C10–Ir(s)": [2.23], "F14–Al(s)": [1.92]}, "own_bonds_Å": {"Al1–C2": 2.47, "Al1–C6": 1.96, "Al1–C10": 2.52, "Al1–F14": 1.83}, "bader_charge_e": 0.03, "bader_charges_e": {"Al1": 2.23, "C2": -0.32, "C6": -0.7, "C10": -0.3, "F14": -0.95}, "work_function_eV": {"clean": 5.22, "with_it": 4.73}, "d_band_centre_of_the_bonded_atoms_when_clean_eV": -1.69, "largest_move_of_a_slab_atom_Å": 0.27, "poses_and_their_eV_above_it_on_the_structures_mesh": [["Al to 2 Al and 2 Ir; C to 1 Ir (×2); F to 1 Al", 0.0], ["Al to 2 Al and 2 Ir; C to 1 Ir (×2); F to 1 Al", 0.02]], "structure_Å": "Al1 0.00 0.00 1.98; C2 1.43 2.01 2.05; H3 2.24 2.77 1.94; H4 1.88 1.24 2.71; H5 0.62 2.52 2.58; C6 -0.83 0.48 3.69; H7 -1.88 0.77 3.54; H8 -0.83 -0.37 4.38; H9 -0.33 1.32 4.20; C10 -1.41 -2.09 2.02; H11 -2.10 -1.47 2.60; H12 -0.53 -2.33 2.63; H13 -1.94 -3.07 1.91; F14 1.48 -1.06 2.12; Al(s) -1.83 1.29 -0.07; Al(s) 1.77 -1.26 0.23; Ir(s) 0.84 1.37 -0.01; Ir(s) -1.02 -1.26 -0.01"}, "run_times": ["a search for a fragment's poses with the learned potential PET-MAD (78 atoms): 534 s on 16 vCPUs (Intel Xeon).", "relaxations with a learned potential, and not DFT (78 atoms): 33 s on one shared H100.", "rev-vdW-DF2 relaxation of a slab, 4 runs (64 to 78 atoms): 18 to 314 s each on 16 vCPUs (AMD EPYC, Intel Xeon).", "rev-vdW-DF2 single point on a slab, with a search for lower electronic states, 3 runs (64 to 78 atoms): 13 to 209 s each on 16 vCPUs (AMD EPYC).", "r²SCAN+rVV10 single point on a slab, with a search for lower electronic states, 2 runs (64 to 78 atoms): 79 to 115 s each on 16 vCPUs (AMD EPYC).", "optB88-vdW single point on a slab, with a search for lower electronic states, 2 runs (64 to 78 atoms): 30 to 45 s each on 16 vCPUs (AMD EPYC).", "RPBE single point on a slab, with a search for lower electronic states, 2 runs (64 to 78 atoms): 19 to 117 s each on 16 vCPUs (AMD EPYC, Intel Xeon).", "rev-vdW-DF2 force constants of an adsorbate by finite differences in the DFT code, 3 runs (78 atoms): 237 to 547 s each on 16 vCPUs (AMD EPYC, Intel Xeon)."]}